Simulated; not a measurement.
{"formula": "BaRu2P2", "space_group": "I4/mmm", "property": "orbital make-up of the electronic states", "method": {"name": "r²SCAN, with Löwdin's projections of the states", "program": "our DFT code", "known_error": "In our tests on 61 crystals, our DFT code and VASP agreed within 0.05 eV on a centre and 1 point on a share nine times in ten, but another choice of orbitals often changes a share by 10 to 60% of itself, and typically moves a centre by 0.1 eV, or by 0.3 for an early metal's d and 0.7 for a metal's p."}, "notes": ["Our DFT code projects the states on free atoms' orbitals, made orthogonal by Löwdin's method, and our own script averages over energy, so counts and shares are approximate.", "A shell's centre is the mean energy of the middle 80% of its filled states, over all its element's atoms, and its marks are the means around their 10% and 90% points. Its count includes its share of the bonds, so a formally empty shell has one too.", "Energies are from the Fermi level, and states are counted down to −12 eV, or −17 for Ba 5p and P 3p. A shell may have gaps between its marks, so its centre is a mean and needn't be a level. Weight in a distant band can pull a mark far out, and the centre too.", "Densities of states are of both spins, and are converged to about 5%, except beside narrow peaks and in dips. Those at the Fermi level are averaged over about 0.1 eV, so beside a steep edge they take in its tail.", "The rest of the states lies in shells that aren't named, such as most elements' outer s, or in no orbital, as between the atoms. Most metals' empty p shells aren't projected on, so their neighbours' counts and shares take in part of that weight.", "The empty d shell of Ba is projected on for the shares, and not for the counts.", "The d shell of Ba is wide enough to take in part of the neighbours' states, so its weight at the Fermi level can be too high.", "These states are calculated without spin–orbit coupling, which would split Ba 5p."], "values": {"filled_shells": {"Ba 5p": {"electrons_per_atom": 6.0, "centre_eV": -13.94, "lower_mark_eV": -14.3, "upper_mark_eV": -13.1}, "Ru 4d": {"electrons_per_atom": 7.5, "centre_eV": -2.9, "lower_mark_eV": -6.0, "upper_mark_eV": -0.9}, "P 3p": {"electrons_per_atom": 3.7, "centre_eV": -4.33, "lower_mark_eV": -5.9, "upper_mark_eV": -1.6}}, "states_at_the_fermi_level_per_eV_per_atom": 0.32, "mean_states_per_eV_per_atom_in_ranges_from_the_fermi_level": {"−1.5 to 0 eV": 0.69, "−0.3 to 0 eV": 0.35, "0 to 0.3 eV": 0.28, "0 to 1.5 eV": 0.38}, "shares_at_the_fermi_level_percent": {"Ru 4d": 55, "P 3p": 25, "Ba 5d": 10, "the rest": 10}, "states_at_the_fermi_level_per_eV_per_atom_of_its_element": {"Ba 5d": 0.16, "Ru 4d": 0.44, "P 3p": 0.2}}, "structure": {"cell": {"a": 4.035, "c": 12.238}, "sites": [["Ba", "2a", 0, 0, 0], ["Ru", "4d", 0, 0.5, 0.25], ["P", "4e", 0, 0, 0.3423]], "relaxed_in": "r²SCAN", "starting_structure": "a calculated one from the Materials Project"}, "ground_state": {"method": "r²SCAN", "program": "our DFT code", "energy_above_hull_meV_per_atom": 0, "magnetic_order": "none"}, "notes_on_the_results": {"notes": ["Within 1.5 eV of the Fermi level the density of states, per eV and atom and averaged over about 0.1 eV, is highest (1.45) at −1.00 eV. It stays above half of that from −2.03 to −0.83 eV. Within 1.5 eV of the Fermi level it is lowest (0.25) at +0.45 eV."]}, "run_times": {"this_property": ["Our DFT code, r²SCAN single point with density of states, 2 runs (5 atoms, 9×9×9 k-mesh, 17×17×17 k-mesh for the density of states): 23 to 38 s each on 4 vCPUs.", "Of these, the runs added for the analysis of the shells used 92 vCPU-seconds.", "Of these, the runs added for the analysis of the Fermi level used 2.5 vCPU-minutes."]}}